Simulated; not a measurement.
{"formula": "MgZn10Ga2", "space_group": "Fmmm", "property": "electric field gradients and quadrupole couplings", "method": {"name": "r²SCAN", "program": "dft", "known_error": "In our tests on 74 crystals, 83 quadrupole couplings of various elements lay typically 10% from the measured ones, and within 25% four times in five, though small ones can be far off."}, "notes": ["The gradients are for atoms at rest. Vzz is the tensor's principal value of largest size. A coupling is the size of eQVzz/h, for the isotope's tabulated quadrupole moment Q (Stone, IAEA, INDC(NDS)-0833, 2021). A site's number counts its element's sites in the structure's order."], "caution": "Some of these results are doubtful; see the notes after them.", "values": {"sites": {"Mg": {"Vzz_1e21_V_per_m2": -0.48, "asymmetry": 0.19, "isotope": "25Mg", "quadrupole_coupling_size_MHz": 2.29, "highest_NQR_line_MHz": 0.681}, "Zn1": {"Vzz_1e21_V_per_m2": 1.68, "asymmetry": 0.11, "isotope": "67Zn", "quadrupole_coupling_size_MHz": 4.95, "highest_NQR_line_MHz": 1.48}, "Zn2": {"Vzz_1e21_V_per_m2": -1.66, "asymmetry": 0.36, "isotope": "67Zn", "quadrupole_coupling_size_MHz": 4.91, "highest_NQR_line_MHz": 1.44}, "Zn3": {"Vzz_1e21_V_per_m2": 3.09, "asymmetry": 0.8, "isotope": "67Zn", "quadrupole_coupling_size_MHz": 9.11, "highest_NQR_line_MHz": 2.49}, "Ga": {"Vzz_1e21_V_per_m2": 2.28, "asymmetry": 0.31, "Vzz_axis": "at 76° to its shortest bond (to Zn)", "isotope": "69Ga", "quadrupole_coupling_size_MHz": 9.44, "highest_NQR_line_MHz": 4.79}}}, "structure": {"cell": {"a": 5.325, "b": 12.229, "c": 12.444}, "sites": [["Mg", "4a", 0, 0, 0], ["Zn", "8e", 0.25, 0.25, 0], ["Zn", "16m", 0, 0.1102, 0.3926], ["Zn", "16m", 0, 0.1788, 0.1743], ["Ga", "8d", 0.25, 0, 0.25]], "relaxed_in": "r²SCAN", "starting_structure": "a calculated one from the Alexandria database"}, "ground_state": {"method": "r²SCAN", "program": "dft", "energy_above_hull_meV_per_atom": 90, "magnetic_order": "none"}, "notes_on_the_results": {"notes": ["At Ga, a coarser mesh of k-points changes the gradient by 6%.", "By Löwdin's projections, Ga's p orbital along the axis of Vzz holds 0.91 electrons, and the two across it 1.19 each on average. These counts move charge from anions to cations, so they compare only between sites with like neighbours, and to about 0.03 electron. In our tests such counts followed large changes of a gradient, but not always those of about 10%.", "At Mg, Zn1, Zn2 and Zn3, a coarser mesh of k-points may change the gradient by up to a quarter, or by 0.04 × 10²¹ V/m² where it is small.", "Where the asymmetry is near 1, Vzz's sign and axis say little."]}, "run_times": {"this_property": ["r²SCAN single point with electric field gradients, 2 runs (13 atoms): 9 s (500 k-points) and 19 s (900 k-points) on 16 vCPUs (AMD EPYC).", "r²SCAN single point (13 atoms, 500 k-points): 18 s on 16 vCPUs (AMD EPYC).", "Together these used 12 vCPU-minutes."]}}